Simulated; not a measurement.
{"formula": "Li2MgZnF6", "space_group": "R3", "property": "band gap", "method": {"name": "HSE06, without phonons or spin–orbit coupling, but for the values that name the coupling", "program": "dft"}, "notes": ["HSE06's band edges were sought on its k-mesh, at points where the ground state's bands lie at or near their edges, and where its own levels pointed to a narrower gap. So a place that symmetry doesn't fix is usually taken from those bands, and is only rough.", "Coordinates of k are in the reciprocal axes of the conventional cell."], "values": {"band_gap_eV": 8.37, "gap_type": "indirect", "valence_top_at": "near k = (0, 0, 0.53)", "conduction_bottom_at": "Γ", "least_direct_gap_eV": 8.43, "least_direct_gap_at": "Γ", "band_gap_with_spin_orbit_eV": 8.37}, "structure": {"cell": {"a": 5.034, "c": 13.719}, "sites": [["Li", "3a", 0, 0, 0], ["Li", "3a", 0, 0, 0.4966], ["Mg", "3a", 0, 0, 0.7038], ["Zn", "3a", 0, 0, 0.2061], ["F", "9b", 0.0254, 0.6738, 0.7738], ["F", "9b", 0.0286, 0.3608, 0.2758]], "relaxed_in": "r²SCAN", "starting_structure": "a calculated one from the Alexandria database"}, "ground_state": {"method": "r²SCAN", "program": "dft", "energy_above_hull_meV_per_atom": 11, "band_gap_eV": 6.6, "magnetic_order": "none"}, "notes_on_the_results": {"notes": ["At their nearest, the two edges' k-points lie 0.24 Å⁻¹ apart.", "Spin–orbit coupling doesn't change the gap in r²SCAN on this structure, and so is taken not to change HSE06's."], "on_the_method": {"known_error": "In our tests on 19 halides to which it gave over 6 eV, HSE06 was 2 eV narrower than the measured gap on average."}}, "run_times": {"this_property": ["HSE06 single point with band energies (10 atoms, 4×4×4 k-mesh, bands at 1 k-point): 32 s on 16 vCPUs (Intel Xeon).", "r²SCAN+SOC single point with band energies (10 atoms, 98 k-points, with a search for the band edges over many further k-points): 14 s on 16 vCPUs (Intel Xeon).", "Together these used 12 vCPU-minutes.", "Of these, the runs added for a study of the band edges with spin–orbit coupling (methods run: r²SCAN+SOC) used 3.7 vCPU-minutes.", "A calculation may also rest on runs that weren't added for it."]}}